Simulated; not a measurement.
{"formula": "HfNiPt6", "space_group": "P4/mmm", "property": "Bader charges", "method": {"name": "r²SCAN, with Bader's analysis of the density", "program": "our DFT code", "known_error": "In our tests on over 100 crystals, our DFT code's and VASP's mean charges of an element differed by 0.01 e in the median, and by about 0.3 e at most, in perchlorates, where our DFT code's match a calculation with all the electrons."}, "notes": ["A Bader charge is not an oxidation state: in a salt it's usually smaller, and in an alloy it also counts how the atoms share the space.", "Our own script averages the atoms' charges, and gives any maximum of the density on a bond between two like atoms of a non-metal or metalloid to those atoms.", "Electrons between the atoms, as in an electride, count as an atom's unless the density has a maximum there.", "The values leave out spin–orbit coupling.", "The remaining notes are on the crystal's structure and ground state.", "A non-collinear magnetic order, of which none was calculated, may be lower.", "r²SCAN can give a metal moments that are too large, or that the real one lacks, and can choose the wrong order."], "values": {"mean_charges_e": {"Hf": 2.0, "Ni": 0.56, "Pt": -0.43}, "mean_basin_volumes_Å3": {"Hf": 11.0, "Ni": 10.4, "Pt": 16.8}}, "structure": {"cell": {"a": 5.575, "c": 3.93}, "sites": [["Hf", "1a", 0, 0, 0], ["Ni", "1c", 0.5, 0.5, 0], ["Pt", "2f", 0, 0.5, 0], ["Pt", "4k", 0.2535, 0.2535, 0.5]], "relaxed_in": "r²SCAN", "starting_structure": "a calculated one from the Alexandria database"}, "ground_state": {"method": "r²SCAN", "program": "our DFT code", "energy_above_hull_meV_per_atom": 16, "magnetic_order": "antiferromagnetic"}, "run_times": {"this_property": ["Our DFT code, r²SCAN single point with Bader charges (16 atoms, 512 k-points, spin-polarised): 70 s on 16 vCPUs (AMD EPYC)."]}}